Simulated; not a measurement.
{"formula": "FeInIrO6", "space_group": "P-31c", "property": "altermagnetism and spin splitting", "method": {"name": "r²SCAN+U (U = 2.5 eV on Fe)", "program": "dft", "known_error": "Its classing of a given order agreed with a second analysis for all 137 antiferromagnets in our tests, so it is as sure as the calculated order and structure."}, "notes": ["These values belong to the calculated collinear order, which may well not be the real one, and another order would have others.", "The values leave out spin–orbit coupling.", "The remaining notes are on the crystal's structure and ground state.", "The ground state's band edges weren't searched for again with spin–orbit coupling, so its gap with that may be too wide. The ground state's two gaps alone don't show whether spin–orbit coupling has inverted the bands.", "The magnetic orders were compared without spin–orbit coupling, which is strong on Ir, and can change which is lowest.", "r²SCAN+U can choose the wrong magnetic order, or give one to a crystal that really has none."], "caution": "The crystal's structure or ground state is in some doubt; see the notes after the results.", "structure": {"cell": {"a": 5.203, "c": 8.589}, "sites": [["Fe", "2b", 0, 0, 0], ["In", "2c", "1/3", "2/3", 0.25], ["Ir", "2d", "2/3", "1/3", 0.25], ["O", "12i", 0.0318, 0.3521, 0.6244]], "relaxed_in": "r²SCAN+U (U = 2.5 eV on Fe)", "starting_structure": "a calculated one from the Alexandria database"}, "values": {"is_altermagnet": false, "largest_spin_moment_within_a_sphere_μB": 4.02, "best_other_order_less_best_altermagnet_meV_per_magnetic_atom": -41}, "ground_state": {"method": "r²SCAN+U", "program": "dft", "energy_above_hull_meV_per_atom": 145, "magnetic_order": "antiferromagnetic", "kind_of_order_is_decided_in_this_method": false}, "notes_on_the_results": {"notes": ["In the calculated order, spins are opposed in 2/3 of the Fe–Ir pairs at 3.69 Å and in none of the Fe–Fe pairs at 4.29 Å. The real crystal's pattern can be another.", "It isn't an altermagnet, since a translation takes one spin's atoms to the other's, which makes the two spins' bands the same at every k-point. Of the orders that were searched, the best altermagnet lies 41 meV per Fe or Ir atom higher. That compares the best order of each sort on the structure and k-points of the search's rougher runs, and so leaves out what each gains by relaxing.", "The remaining notes are on the crystal's structure and ground state.", "The magnetic order is undecided, since the states that were compared may fill their orbitals differently.", "In its magnetic order, a distortion strains the crystal by up to 0.3% and shifts atoms by up to 0.02 Å, which is averaged out in the structure that is given.", "The crystal has moments on Ir, which has no U, and in our tests on such compounds so narrow a gap in r²SCAN+U was typically a seventh of HSE06's."]}}